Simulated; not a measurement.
{"formula": "Sr3Pd4Ge4", "space_group": "I-43m", "property": "optical response and colour of a metal", "method": {"name": "r²SCAN", "program": "dft", "known_error": "In our tests on 21 metals, its reflectance near 633 nm missed the measured one by 4 percentage points in the median, but by 19 to 28 in copper, TiN and AuAl₂, and in an earlier test by 38 in VN."}, "notes": ["The spectrum is that of independent particles, without local fields or spin–orbit coupling. The free electrons' damping isn't calculated, but taken as 0.1 eV. The transitions between bands are smeared by 0.1 eV, and their lifetimes, which would smooth peaks and dips, are left out.", "A reflectance is a flat surface's at normal incidence, and the colour is that of its mirror reflection in daylight. They and ε are means over polarisations. The film is free-standing and has that mean ε, and the sunlight is AM1.5G. The sphere is far smaller than the wavelength, and a value for a range is a mean over photon energy. The dip is the lowest clear local minimum from 390 to 750 nm, and its place is only rough.", "The lowest plasmon is taken as the first energy at which ε₁ rises through zero with an ε₂ under 2, or under 5 if that zero is sharp. The strongest peak of energy loss can lie far higher. Over 8 eV ε₁ often grazes zero, so the plasmon can be many eV wide, and another zero could have counted. Its energy hasn't been tested against measurement."], "structure": {"cell": {"a": 7.849}, "sites": [["Sr", "6b", 0, 0.5, 0.5], ["Pd", "8c", 0.1402, 0.1402, 0.1402], ["Ge", "8c", 0.3174, 0.3174, 0.3174]], "relaxed_in": "r²SCAN", "starting_structure": "a calculated one from the Alexandria database"}, "values": {"unscreened_plasma_energy_of_free_electrons_eV": 3.46, "lowest_plasmon_eV": 12.06, "interband_onset_eV": null, "reflectance_percent": {"450 nm": 42, "550 nm": 54, "633 nm": 52, "650 nm": 51}, "permittivity_at_633_nm": {"ε1": -1.6, "ε2": 16}, "dip_in_reflectance": {"wavelength_nm": 650, "reflectance_percent": 51}, "interband_ε2": {"0.5 eV": 55, "0.75 eV": 26, "1 eV": 19, "1.25 eV": 27, "1.5 eV": 20, "2 eV": 16, "3 eV": 8.2, "5 eV": 6.3}, "plasmonic_quality_−ε1/ε2_at_633_nm": 0.1, "colour_CIELAB": {"L*": 78, "a*": -3, "b*": 10, "C*": 11}, "sunlight_absorbed_by_an_opaque_piece_percent": 44, "daylight_through_a_10_nm_film_percent": 34, "absorption_of_a_small_sphere_in_water_um2_per_um3": {"400 to 700 nm": 26, "700 to 1350 nm": 7.1}, "mean_interband_ε2_from_800_to_2500_nm": 26}, "ground_state": {"method": "r²SCAN", "program": "dft", "energy_above_hull_meV_per_atom": 80, "magnetic_order": "none"}, "notes_on_the_results": {"notes": ["The mean ε₁ first rises through zero at 1.07 eV, but with an ε₂ of 21 that is too damped to count as a plasmon. The lowest zero that is sharp, or has little loss, is the plasmon at 12.06 eV.", "Up to 8 eV, the mean ε₂ of the transitions between bands has local peaks of 27 at 1.3 eV and 7.1 at 4.4 eV. It is already over 1 at 0.3 eV, the lowest energy that is looked at, so no onset is given. A clear window, in which it stays under 1 just above the plasmon, is looked for only where the plasmon lies under 5 eV.", "Between 0.5 and 5 eV, a small sphere of it in water absorbs with its most prominent peak at 3.40 eV, where its cross-section for each volume is 49 μm² per μm³ and ε is −0.59 + 5.9i. By 5 eV that cross-section has risen further, to 68. The sphere's plasmon needs ε₁ near −3.5 and a small ε₂.", "The remaining notes are on the crystal's structure and ground state.", "The crystal lies 80 meV per atom above another structure of this formula, one from OQMD in space group Immm."]}, "run_times": {"this_property": ["r²SCAN single point with independent-particle optics (11 atoms, 7×7×7 k-mesh, 185 bands, k·p interpolation between the k-points): 2.4 min on 4 vCPUs (Intel Xeon)."]}}